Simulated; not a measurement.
{"formula": "EuMg2Sb2", "space_group": "P-3m1", "property": "a calculation that gave no result", "of": "relaxed structure and ground state", "method": {"name": "r²SCAN", "program": "VASP 6.6.1", "in_general": "The crystal is relaxed with density functional theory in VASP, a plane-wave PAW code, using r²SCAN, a meta-GGA functional, with spin. DFT starts from a learned potential's guess (PET-MAD or PET-OMat) where that lies near the starting structure, and from the starting structure too where the guess goes far. A few collinear magnetic orders are tried wherever a moment survives, and the relaxation keeps the starting symmetry unless such an order lowers it. All this is at 0 K, for perfectly ordered crystals, without zero-point energy, spin–orbit coupling, a Hubbard U or long-range dispersion forces. VASP gives the energies, forces and stresses, and our own optimiser moves the atoms and the cell, with the stress corrected for the finite cutoff."}, "notes": ["Its times may leave out other runs that it had begun."], "structure": {"relaxed_in": null, "starting_structure": "a measured one from the Crystallography Open Database", "before_relaxation": {"space_group": "P-3m1", "cell": {"a": 4.695, "c": 7.724}, "sites": [["Eu", "1a", 0, 0, 0], ["Mg", "2d", "1/3", "2/3", 0.3692], ["Sb", "2d", "1/3", "2/3", 0.7471]]}}, "notes_on_the_results": {"notes": ["The electrons did not reach self-consistency."]}, "run_times": {"this_calculation": ["VASP, r²SCAN single point, 4 runs (spin-polarised, light settings): from 2.0 min (5 atoms, 36 k-points) to 30 min (10 atoms, 98 k-points) on 4 vCPUs (AMD EPYC), summing to 41 min.", "VASP, r²SCAN single point, 7 runs (spin-polarised): from 4.6 min (5 atoms, 375 k-points) to 4.0 h (20 atoms, 144 k-points) on 16 vCPUs, summing to 5.8 h.", "The learned potential PET-OMat, finite-difference Hessian to precondition DFT's relaxation (5 atoms): 10 s on 4 vCPUs (AMD EPYC).", "VASP, r²SCAN relaxation (5 atoms, 196 k-points, spin-polarised, 3 steps): 10 min on 16 vCPUs (AMD EPYC).", "VASP, r²SCAN single point with band energies, with its SCF unconverged, 2 runs (5 atoms, 576 k-points, spin-polarised): 20 to 42 min each on 16 vCPUs (AMD EPYC).", "VASP, check of an input that wasn't run, unfinished: 2 s on 16 vCPUs (AMD EPYC).", "Together these used 115 vCPU-hours."]}}